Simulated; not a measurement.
{"formula": "Li4Pb3O8", "space_group": "R-3m", "property": "electric field gradients and quadrupole couplings", "method": {"name": "r²SCAN", "program": "dft", "known_error": "In our tests on 74 crystals, 83 quadrupole couplings of various elements lay typically 10% from the measured ones, and within 25% four times in five, though small ones can be far off."}, "notes": ["The gradients are for atoms at rest. Vzz is the tensor's principal value of largest size. A coupling is the size of eQVzz/h, for the isotope's tabulated quadrupole moment Q (Stone, IAEA, INDC(NDS)-0833, 2021). A site's number counts its element's sites in the structure's order.", "Spin–orbit coupling is left out, which can move the gradients at and beside Pb. In our tests it moved some heavy elements' by next to nothing, and Bi's in Bi₂Se₃ by over half.", "We haven't compared a gradient at Pb with measurement, so the known error doesn't cover it.", "The remaining notes are on the crystal's structure and ground state.", "The gap in r²SCAN is typically 20 to 30% too narrow, by our tests."], "values": {"sites": {"Li1": {"Vzz_1e21_V_per_m2": 0.05, "asymmetry": 0.0, "Vzz_axis": "along c", "isotope": "7Li", "quadrupole_coupling_size_MHz": 0.048, "highest_NQR_line_MHz": 0.024}, "Li2": {"Vzz_1e21_V_per_m2": 0.24, "asymmetry": 0.0, "Vzz_axis": "along c (towards a neighbouring Li)", "isotope": "7Li", "quadrupole_coupling_size_MHz": 0.229, "highest_NQR_line_MHz": 0.114}, "Li3": {"Vzz_1e21_V_per_m2": -0.058, "asymmetry": 0.0, "Vzz_axis": "along c (towards a neighbouring O)", "isotope": "7Li", "quadrupole_coupling_size_MHz": 0.056, "highest_NQR_line_MHz": 0.028}, "Pb": {"Vzz_1e21_V_per_m2": 18.9, "asymmetry": 0.2}, "O1": {"Vzz_1e21_V_per_m2": -2.84, "asymmetry": 0.0, "isotope": "17O", "quadrupole_coupling_size_MHz": 1.76, "highest_NQR_line_MHz": 0.528}, "O2": {"Vzz_1e21_V_per_m2": -8.18, "asymmetry": 0.38, "isotope": "17O", "quadrupole_coupling_size_MHz": 5.06, "highest_NQR_line_MHz": 1.48}}}, "structure": {"cell": {"a": 6.434, "c": 15.8}, "sites": [["Li", "3a", 0, 0, 0], ["Li", "3b", 0, 0, 0.5], ["Li", "6c", 0, 0, 0.3601], ["Pb", "9d", 0.5, 0, 0.5], ["O", "6c", 0, 0, 0.2423], ["O", "18h", 0.1629, 0.8371, 0.0928]], "relaxed_in": "r²SCAN", "starting_structure": "a calculated one from the Alexandria database"}, "ground_state": {"method": "r²SCAN", "program": "dft", "energy_above_hull_meV_per_atom": 45, "magnetic_order": "none"}, "run_times": {"this_property": ["r²SCAN single point with electric field gradients (15 atoms, 6×6×6 k-mesh): 7 s on 4 vCPUs (AMD EPYC)."]}}